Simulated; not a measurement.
{"formula": "Y2Ge2O7", "space_group": "Fd-3m", "property": "point defect", "of": {"defect": "interstitial Y"}, "method": {"name": "r²SCAN supercell at one k-point, searched from several starting structures in PBEsol, relaxed in VASP, given its energies by single points in our DFT code, corrected for its size, and set against HSE06's band edges", "program": "VASP 6.6.1 for the supercells' structures, with our DFT code for their energies, our DFT code for the band edges and the permittivity, and pydefect 0.10.1 for the correction", "known_error": "This sort of defect wasn't checked systematically, but donors' levels deeper than 0.1 eV were 0.4 eV from measured ones on average, and anion vacancies' 0.6 eV; formation energies were 0.5 eV off for Schottky and Frenkel pairs, nearly all in halides, and a like calculation of neutral oxygen vacancies was 0.8 eV off. All those tests but the oxygen vacancies' had VASP's energies for the supercells, and not our DFT code's. The cells weren't relaxed again in our DFT code, which would usually change the energies only slightly. A capture's relaxation and emission peak are more sensitive to that."}, "notes": ["Charges from +3 to +1 were calculated, in a supercell of 88 atoms whose images lie 9.9 Å apart. There, at one mean-value k-point, away from Γ, VASP relaxed nine defect structures with PBEsol, and then, with r²SCAN, the best at each charge that the defect held. A relaxation stops, often at its first step in the second functional, once it is predicted to gain under 4 meV more in the first or 8 meV in the second, and that gain is counted. One that runs out of steps may have up to 50 meV left. The size correction (after Kumagai and Oba) uses a static permittivity of 16.7.", "The remaining notes are on the crystal's structure and ground state.", "The gap in r²SCAN is typically 20 to 30% too narrow, by our tests."], "caution": "Some of these results are doubtful; see the notes after them.", "structure": {"origin_choice": 2, "cell": {"a": 9.915}, "sites": [["Y", "16c", 0, 0, 0], ["Ge", "16d", 0.5, 0.5, 0.5], ["O", "8a", 0.125, 0.125, 0.125], ["O", "48f", 0.4236, 0.125, 0.125]], "relaxed_in": "r²SCAN", "starting_structure": "a calculated one from the Materials Project"}, "values": {"host_band_gap_eV": 5.19, "stable_charges": [3, 2, 1, 0], "further_charges_may_be_stable": true, "transition_levels": [{"charges": "+3/+2", "above_valence_band_eV": 2.98, "below_conduction_band_eV": 2.21}, {"charges": "+2/+1", "above_valence_band_eV": 3.7, "below_conduction_band_eV": 1.49}, {"charges": "+1/0", "above_valence_band_eV": null, "below_conduction_band_eV": null}], "formation_energy_with_fermi_level_at_valence_band_top_eV": {"+3": -1.8, "+2": 1.17, "+1": 4.87, "0": null}, "formation_energy_with_fermi_level_in_mid_gap_eV": 5.98, "growth_for_these_energies": {"favours_the_defect": "most", "chemical_potentials_from_elements_at_0_K_eV": {"Y": -5.22}, "in_equilibrium_with": ["elemental Ge", "solid Y₂GeO₅ from the Materials Project"]}, "opposite_growth": {"chemical_potentials_from_elements_at_0_K_eV": {"Y": -8.59}, "in_equilibrium_with": ["O₂ gas at 1000 K and 1 bar", "solid GeO₂ from the Materials Project"], "adds_to_formation_energy_eV": 3.37}, "unpaired_electrons": {"+3": 0, "+2": 1, "+1": 0}, "capture_of_a_carrier": {"charge_before": 2, "captures": "hole", "zero_phonon_line_eV": 2.98, "relaxation_energy_eV": 0.53, "mean_phonon_energy_meV": null, "huang_rhys_factor": null, "classical_barrier_to_nonradiative_capture_eV": null, "emission_peak_if_radiative_eV": 2.44, "emission_width_at_300_K_eV": 0.6}}, "ground_state": {"method": "r²SCAN", "program": "our DFT code", "energy_above_hull_meV_per_atom": 0, "magnetic_order": "none"}, "notes_on_the_results": {"notes": ["Aligned by the mean electrostatic potential, HSE06's valence-band top lies 0.81 eV below r²SCAN's, and its conduction-band bottom 0.31 eV above r²SCAN's, whose gap is 4.07 eV with the supercell's settings. Unless it is said below, a deep level stays put while those edges move, so its depth changes by that edge's shift.", "The formation energies and levels are from single points in our DFT code with r²SCAN, at the same k-point, on the structures that VASP relaxed: the perfect cell's and the defect's at charges of +3, +2 and +1, and also as the trapped electron distorts it. The elements' energies are our DFT code's too, as the chemical potentials are. The structures, the spins, the orbitals that decide which states count, the band masses and the relaxation that follows a capture are VASP's. So are r²SCAN's own gap and band edges above, and the energy by which the perfect crystal traps a carrier, which therefore compares only roughly with the energies here.", "At a charge of +3, it has 7 O at 2.12 to 2.32 Å. At a charge of +2, with one unpaired electron and 38% of the atoms' spin on one Ge, it has 6 O at 2.10 to 2.52 Å, and one Ge atom has moved 1.7 Å away from it. At a charge of +1, it has 9 O at 2.12 to 2.51 Å, and one Ge atom has moved 1.6 Å away from it.", "From its element at 0 K, whatever else that would form, it costs 5.22 eV less.", "At a charge of +2 the defect can capture a hole from the valence-band top, which frees 2.98 eV. The atoms then rearrange, by 34.2 amu^½ Å in mass-weighted distance, and give 0.53 eV to phonons, so the emission peaks at 2.44 eV. Of that relaxation, 0.10 eV is the correction for the cell's size, mostly for the ions' polarisation beyond it. The motion and its forces are only those within the cell. An atom moves by 1.5 Å or more, so that distance is too long if a like site lies nearer. By the forces that set off that motion, the phonons' mean energy is 118 meV, and so the Huang–Rhys factor is 4.5. That makes the band 0.59 eV wide at half its height in the cold, and 0.60 eV at 300 K. The two states' parabolas cross 2.8 eV up, which is the classical barrier to capture without light. Any error in HSE06's gap passes into these energies. One pair of parabolas doesn't describe so long a move, so the phonons' energy, the Huang–Rhys factor and the barrier can't be trusted. The hole is taken from its band's edge, though by this method it first traps itself in this crystal, by 0.53 eV, which would lower the zero-phonon line by as much. In our tests in GaN, this method's emission peaks were 0.15 to 0.9 eV too low.", "No run was made at a charge of 0, so a deeper state there isn't ruled out. No run was made at a negative charge, since the search stops where PBEsol shows no level of the defect's own for more electrons, so such a state isn't ruled out.", "O₂ is taken as no richer than at 1000 K and 1 bar, and all else is at 0 K. With the Fermi level near enough to the valence-band top its energy is below zero, so it would form until it had pushed the Fermi level back.", "Each charge's spin was chosen at a k-point that splits degenerate levels, and in PBEsol unless another came close there, so a higher one may be the true one. Only its likeliest places were calculated, so a lower one may have been missed. Only the nearest neighbours are listed, so longer bonds may be left out. Where Y has a partly filled d shell, its levels are less sure, since r²SCAN misplaces such a shell. HSE06 often makes so wide a gap too narrow, by a few tenths of an eV or, in the widest, by over 2 eV, so levels may lie further from one edge or both than is given, and one just inside the true gap may be missed. The edges' error also passes into the formation energies of charged states, and of those with a shallow or localised carrier.", "At some charges this defect may be lower with a carrier that traps itself beside it, since such a trap wasn't sought at every charge. So the values that this is likeliest to change aren't given, and the others are for the structures that were found."]}, "run_times": {"this_property": ["Our DFT code, r²SCAN single point, 6 runs: from 6 s (22 atoms, 4×4×4 k-mesh) to 47 s (89 atoms, 1 k-point, spin-polarised, charged cell) on 4 vCPUs (Intel Xeon), summing to 2.7 min.", "Our DFT code, HSE06 single point with band energies, 2 runs (22 atoms, 3×3×3 k-mesh, bands at 1 k-point): 18 to 24 s each on 16 vCPUs (AMD EPYC).", "Our DFT code, r²SCAN single point with band energies, 2 runs (22 atoms, 4×4×4 k-mesh): 7 s (bands at 4 k-points) and 21 s (bands at 14 k-points) on 4 vCPUs (Intel Xeon).", "Our DFT code, r²SCAN DFPT Γ-point phonons, permittivity and Born charges with their ground state (22 atoms, 4×4×4 k-mesh, further k-points of its own for the field's response): 7.3 min on 4 vCPUs (AMD EPYC 7R43).", "pydefect, finite-size charge corrections, 20 runs: 2 to 10 s each on 4 vCPUs, summing to 72 s.", "Its runs, timed or not, include those on the perfect crystal, and any on an element, but not those behind its hull of competing phases."]}}